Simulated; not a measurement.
{"material": "amorphous Al₀.₇Nb₀.₃O₁.₈ on Ga₂AsSb", "family": "amorphous insulators on silicon, germanium and other cubic channels", "design": {"channel": "Ga2AsSb", "host": "Al", "guest": "Nb", "share": 0.3, "nitrogen": 0}, "what": "one periodic stack of amorphous Al₀.₇Nb₀.₃O₁.₈ and Ga₂AsSb(001), with two interfaces", "formula": "Al39Ga48Nb17As20O113Sb20", "method": "A stack is periodic, with two abrupt interfaces on Ga₂AsSb(001), and has no native oxide, interlayer, hydrogen or fixed charge. Both of the channel's faces end in Ga. The insulator has just enough extra anions to take the electrons of the faces' cut bonds. The channel is an unstrained, ordered cell of eight atoms, and not a random alloy. The insulator was melted and quenched between the faces by the learned potential PET-MAD, with every mass set to 25 u, under restraints that keep the channel whole, its back bonds free of anions, the anions apart and the film unpolarised. Then r²SCAN relaxed it for up to about eight steps at one k-point, with the channel's inner planes held, and lined up the two sides by the potentials at their atoms. The insulator's edges are medians over 6 cells of the glass alone, which PET-MAD quenched and r²SCAN relaxed. They are from PBE0 with 1/ε∞ of exact exchange, in one snapshot of PET-MAD's zero-point and 300 K vibrations. The channel's edges are HSE06's at r²SCAN's lattice, with the valence edge raised as spin–orbit coupling raises r²SCAN's. The code is our DFT code, but for the channel's lattice and spin–orbit shift and the glass's ε∞, which are VASP's.", "check_against_measurements": {"summary": "This method failed its check, against internal photoemission from one group on 12 channels and photoemission from seven groups on silicon. Between channels, a change in the insulator's conduction edge over the channel's valence edge was 0.68 eV off (root mean square), where 0.5 was allowed and predicting no change gives 0.70. A change of insulator was 0.69 eV off for electrons, against 0.64, and 0.87 for holes, against 0.92. Without silica, both were about twice as far off as predicting no change. Against internal photoemission, the conduction edges of insulators other than silica lay 0.5 eV too low on silicon, on average, and 0.5 eV too high on germanium. Barriers for holes were 0.7 eV too high on average, and Al₂O₃'s and HfO₂'s on silicon 0.9 to 2.3 eV too high. Nine of the alloy channels weren't compared, SiGe among them. The channel's gap, which the barrier for electrons subtracts, is unchecked, as are the density, the permittivity and the bonds.", "properties": {}}, "caveats": ["The potential feels no long-range field, and it sets where the ions near the interface end up, and so the interface's dipole. Melting eight pairs again in r²SCAN moved their mean barriers by up to 0.7 eV, and the standard errors leave that out.", "A stack has a gap if r²SCAN gives it over 0.3 eV at its one k-point. The others are averaged in, and the mean is unsound if they are the majority.", "By our own rule, a cell is partly crystallised if its cations' strongest Bragg peak is over half a perfect crystal's. Glassy ones have 0.15 to 0.4 of it, and some lie between.", "The hybrid's gaps of these glasses can miss those of real films by about 2 eV either way. Silica's is 9.9 eV against a measured 8.9 (Afanas'ev and Stesmans, 2000)."], "this_stack": {"electron_barrier_ev": 1.277, "hole_barrier_ev": 4.309, "r2scan_gap_at_one_k_point_ev": 1.115}, "mean_of_all_stacks": {"electron_barrier_ev": 1.776, "hole_barrier_ev": 3.812, "percent_with_a_gap": 100.0}, "partly_crystallised": false, "strongest_bragg_peak_of_the_cations": 0.243, "mean_atom_of_the_channel_faces": {"bonds_to_insulator_anions": 2.25, "bonds_to_insulator_cations": 0.25, "bonds_along_the_face": 0.0, "share_with_under_four_bonds": 0.0}, "largest_force_left_ev_angstrom": 0.045, "quench_ps": 13.8, "structure_from_learned_potential": {"lattice_angstrom": [[11.814, 0.0, 0.0], [0.0, 11.814, 0.0], [0.0, 0.0, 33.081]], "sites_fractional": [["Ga", 0.0199, 0.0132, 0.4296], ["Ga", 0.2099, 0.2273, 0.4498], ["Ga", 0.0082, 0.464, 0.4415], ["Ga", 0.29, 0.7858, 0.4425], ["Ga", 0.4982, 0.9726, 0.4351], ["Ga", 0.7612, 0.3216, 0.4549], ["Ga", 0.574, 0.5237, 0.4654], ["Ga", 0.7266, 0.7582, 0.4404], ["As", 0.1316, 0.3619, 0.3968], ["Sb", 0.3747, 0.1339, 0.4045], ["As", 0.1477, 0.8816, 0.3967], ["Sb", 0.3913, 0.6126, 0.4103], ["As", 0.6277, 0.3898, 0.4035], ["Sb", 0.8639, 0.1455, 0.4029], ["As", 0.6274, 0.8731, 0.3916], ["Sb", 0.8855, 0.6287, 0.4066], ["Ga", 0.0056, 0.2453, 0.3554], ["Ga", 0.2518, 0.0119, 0.3547], ["Ga", 0.0159, 0.7536, 0.3583], ["Ga", 0.2496, 0.5056, 0.3594], ["Ga", 0.5136, 0.2568, 0.3591], ["Ga", 0.7506, 0.0111, 0.3559], ["Ga", 0.5016, 0.7375, 0.3567], ["Ga", 0.7478, 0.5081, 0.3587], ["As", 0.125, 0.125, 0.3125], ["Sb", 0.375, 0.375, 0.3125], ["As", 0.125, 0.625, 0.3125], ["Sb", 0.375, 0.875, 0.3125], ["As", 0.625, 0.125, 0.3125], ["Sb", 0.875, 0.375, 0.3125], ["As", 0.625, 0.625, 0.3125], ["Sb", 0.875, 0.875, 0.3125], ["Ga", 0.0087, 0.0, 0.2678], ["Ga", 0.2413, 0.25, 0.2678], ["Ga", 0.0087, 0.5, 0.2678], ["Ga", 0.2413, 0.75, 0.2678], ["Ga", 0.5087, 0.0, 0.2678], ["Ga", 0.7413, 0.25, 0.2678], ["Ga", 0.5087, 0.5, 0.2678], ["Ga", 0.7413, 0.75, 0.2678], ["As", 0.125, 0.375, 0.2232], ["Sb", 0.375, 0.125, 0.2232], ["As", 0.125, 0.875, 0.2232], ["Sb", 0.375, 0.625, 0.2232], ["As", 0.625, 0.375, 0.2232], ["Sb", 0.875, 0.125, 0.2232], ["As", 0.625, 0.875, 0.2232], ["Sb", 0.875, 0.625, 0.2232], ["Ga", 0.0087, 0.25, 0.1786], ["Ga", 0.2413, 0.0, 0.1786], ["Ga", 0.0087, 0.75, 0.1786], ["Ga", 0.2413, 0.5, 0.1786], ["Ga", 0.5087, 0.25, 0.1786], ["Ga", 0.7413, 0.0, 0.1786], ["Ga", 0.5087, 0.75, 0.1786], ["Ga", 0.7413, 0.5, 0.1786], ["As", 0.125, 0.125, 0.1339], ["Sb", 0.375, 0.375, 0.1339], ["As", 0.125, 0.625, 0.1339], ["Sb", 0.375, 0.875, 0.1339], ["As", 0.625, 0.125, 0.1339], ["Sb", 0.875, 0.375, 0.1339], ["As", 0.625, 0.625, 0.1339], ["Sb", 0.875, 0.875, 0.1339], ["Ga", 0.0052, 0.0105, 0.0894], ["Ga", 0.2364, 0.2548, 0.0878], ["Ga", 0.0036, 0.5039, 0.0893], ["Ga", 0.2459, 0.7459, 0.0906], ["Ga", 0.5141, 0.0014, 0.0899], ["Ga", 0.7492, 0.2394, 0.0863], ["Ga", 0.5136, 0.4957, 0.0873], ["Ga", 0.739, 0.7453, 0.089], ["As", 0.1114, 0.3851, 0.042], ["Sb", 0.3615, 0.1093, 0.0493], ["As", 0.1321, 0.8853, 0.0532], ["Sb", 0.3812, 0.6271, 0.0431], ["As", 0.6287, 0.3599, 0.0424], ["Sb", 0.8931, 0.1314, 0.0339], ["As", 0.6367, 0.8789, 0.0452], ["Sb", 0.8649, 0.6165, 0.0414], ["Ga", 0.0133, 0.2793, 0.9784], ["Ga", 0.2583, 0.9617, 0.9971], ["Ga", 0.0029, 0.7743, 0.0147], ["Ga", 0.1958, 0.5538, 0.0068], ["Ga", 0.4779, 0.2448, 0.0065], ["Ga", 0.7902, 0.959, 0.9968], ["Ga", 0.4882, 0.7887, 0.0031], ["Ga", 0.769, 0.4513, 0.9955], ["O", 0.3711, 0.6645, 0.6858], ["Al", 0.5283, 0.3177, 0.8535], ["Al", 0.5485, 0.3766, 0.5456], ["Al", 0.5951, 0.122, 0.5143], ["O", 0.3048, 0.7793, 0.9027], ["O", 0.7441, 0.7688, 0.7289], ["Nb", 0.3033, 0.6356, 0.7389], ["O", 0.3516, 0.6462, 0.6081], ["O", 0.5583, 0.7226, 0.6339], ["Nb", 0.2368, 0.2451, 0.6545], ["O", 0.3348, 0.8764, 0.5446], ["O", 0.9522, 0.7292, 0.5171], ["Al", 0.1916, 0.0582, 0.5991], ["Al", 0.7285, 0.507, 0.534], ["O", 0.7839, 0.0319, 0.6289], ["O", 0.5463, 0.8197, 0.5469], ["O", 0.0304, 0.2077, 0.761], ["Nb", 0.2894, 0.3983, 0.9427], ["O", 0.6163, 0.6778, 0.4727], ["O", 0.6615, 0.6363, 0.7917], ["O", 0.6336, 0.2358, 0.7205], ["O", 0.5273, 0.1891, 0.8809], ["O", 0.5388, 0.8621, 0.6991], ["Nb", 0.9854, 0.0704, 0.7797], ["O", 0.7999, 0.7583, 0.9227], ["Al", 0.0805, 0.791, 0.6119], ["Nb", 0.1825, 0.745, 0.9361], ["O", 0.5689, 0.7318, 0.9559], ["Al", 0.4797, 0.9552, 0.6628], ["Al", 0.9619, 0.3974, 0.5201], ["O", 0.398, 0.98, 0.7654], ["O", 0.3846, 0.8678, 0.6335], ["O", 0.8698, 0.3592, 0.9637], ["O", 0.2826, 0.1783, 0.8066], ["O", 0.4139, 0.2651, 0.6663], ["O", 0.8387, 0.8906, 0.5648], ["Nb", 0.2564, 0.1344, 0.9168], ["O", 0.4861, 0.0633, 0.6988], ["O", 0.7152, 0.2008, 0.4883], ["O", 0.9555, 0.1803, 0.9281], ["Nb", 0.8529, 0.8901, 0.6212], ["O", 0.5692, 0.9581, 0.6193], ["O", 0.961, 0.8364, 0.7356], ["O", 0.6146, 0.671, 0.8809], ["Nb", 0.035, 0.7536, 0.6996], ["O", 0.833, 0.2482, 0.6962], ["Nb", 0.5737, 0.5396, 0.915], ["O", 0.6002, 0.4256, 0.8794], ["Al", 0.898, 0.499, 0.696], ["Al", 0.647, 0.7691, 0.6833], ["O", 0.7478, 0.8332, 0.492], ["Al", 0.8243, 0.9601, 0.8471], ["O", 0.767, 0.4849, 0.7239], ["O", 0.6024, 0.6274, 0.7006], ["O", 0.2112, 0.7408, 0.4876], ["Al", 0.8335, 0.2656, 0.923], ["O", 0.9332, 0.8937, 0.4524], ["Al", 0.1839, 0.4065, 0.521], ["O", 0.9185, 0.9499, 0.8912], ["O", 0.7177, 0.4583, 0.4837], ["O", 0.1156, 0.6834, 0.9904], ["O", 0.6591, 0.3583, 0.6514], ["O", 0.162, 0.8841, 0.9571], ["O", 0.6973, 0.9535, 0.9492], ["O", 0.2214, 0.1004, 0.9693], ["O", 0.1461, 0.3241, 0.9503], ["O", 0.106, 0.1118, 0.4686], ["O", 0.7225, 0.0699, 0.8563], ["O", 0.4273, 0.503, 0.9253], ["Nb", 0.6552, 0.8152, 0.9198], ["O", 0.164, 0.7491, 0.6552], ["Nb", 0.3397, 0.4895, 0.5979], ["Al", 0.7176, 0.3465, 0.7008], ["Nb", 0.3199, 0.3236, 0.7886], ["O", 0.1467, 0.6707, 0.7315], ["O", 0.3996, 0.8824, 0.467], ["Al", 0.5099, 0.828, 0.5998], ["Al", 0.3073, 0.744, 0.6447], ["O", 0.4079, 0.3747, 0.831], ["O", 0.0714, 0.2671, 0.6359], ["O", 0.5455, 0.5075, 0.5223], ["O", 0.199, 0.278, 0.7059], ["Al", 0.4388, 0.18, 0.5707], ["O", 0.2252, 0.5505, 0.9487], ["Al", 0.6559, 0.0747, 0.6037], ["Al", 0.5176, 0.329, 0.6337], ["O", 0.373, 0.3527, 0.9857], ["O", 0.5067, 0.1446, 0.9628], ["O", 0.541, 0.9276, 0.8981], ["Nb", 0.1931, 0.8161, 0.5358], ["Al", 0.9289, 0.8314, 0.9249], ["Al", 0.701, 0.6227, 0.7407], ["O", 0.0831, 0.1257, 0.5673], ["O", 0.4639, 0.7824, 0.8434], ["O", 0.4762, 0.4801, 0.6403], ["O", 0.9917, 0.8678, 0.653], ["O", 0.0761, 0.4762, 0.4923], ["O", 0.702, 0.0984, 0.5537], ["Al", 0.8933, 0.6541, 0.558], ["O", 0.2028, 0.0927, 0.652], ["Al", 0.0936, 0.3269, 0.7403], ["Nb", 0.9039, 0.8757, 0.5067], ["O", 0.356, 0.0241, 0.9051], ["Al", 0.4131, 0.8589, 0.799], ["O", 0.9105, 0.3622, 0.4682], ["O", 0.881, 0.5048, 0.546], ["Al", 0.7704, 0.3699, 0.6144], ["Nb", 0.762, 0.2086, 0.8314], ["Al", 0.9913, 0.0861, 0.8886], ["Al", 0.3901, 0.8895, 0.8811], ["Al", 0.2768, 0.0339, 0.7966], ["O", 0.3033, 0.1605, 0.5913], ["Al", 0.4575, 0.9266, 0.5175], ["O", 0.1303, 0.0079, 0.7827], ["O", 0.9096, 0.0513, 0.5115], ["O", 0.3229, 0.934, 0.8335], ["O", 0.078, 0.3661, 0.5565], ["O", 0.9188, 0.8681, 0.9775], ["O", 0.8738, 0.2621, 0.6129], ["O", 0.5574, 0.1897, 0.6093], ["Al", 0.501, 0.6098, 0.662], ["Nb", 0.5884, 0.0955, 0.9196], ["Al", 0.5421, 0.962, 0.7407], ["O", 0.4458, 0.3545, 0.5845], ["O", 0.7535, 0.8039, 0.6484], ["Nb", 0.6161, 0.7544, 0.8263], ["O", 0.3221, 0.284, 0.9037], ["Al", 0.8168, 0.9042, 0.746], ["O", 0.2465, 0.2969, 0.4955], ["O", 0.6745, 0.5058, 0.9554], ["O", 0.4773, 0.0517, 0.547], ["Al", 0.4872, 0.2082, 0.7099], ["O", 0.6304, 0.2792, 0.8172], ["O", 0.286, 0.4879, 0.5461], ["O", 0.1732, 0.3846, 0.7789], ["O", 0.8637, 0.4411, 0.6492], ["O", 0.6904, 0.005, 0.7376], ["O", 0.5669, 0.8592, 0.7839], ["O", 0.0779, 0.9252, 0.5176], ["O", 0.1514, 0.709, 0.5728], ["O", 0.9095, 0.2614, 0.5385], ["O", 0.4144, 0.2697, 0.7489], ["O", 0.9444, 0.7251, 0.6007], ["O", 0.7367, 0.6537, 0.549], ["Al", 0.8144, 0.1569, 0.5252], ["O", 0.7245, 0.8427, 0.8535], ["O", 0.8135, 0.1877, 0.7786], ["O", 0.0445, 0.7461, 0.9094], ["Al", 0.652, 0.7454, 0.5201], ["O", 0.3492, 0.5011, 0.7554], ["O", 0.936, 0.6383, 0.6921], ["Al", 0.7695, 0.1374, 0.7296], ["O", 0.1366, 0.093, 0.8843], ["O", 0.714, 0.1828, 0.9322], ["O", 0.3779, 0.8737, 0.9818], ["Al", 0.0567, 0.075, 0.5178], ["O", 0.5676, 0.0017, 0.4839], ["O", 0.3557, 0.7436, 0.7724], ["O", 0.8614, 0.935, 0.7967], ["O", 0.246, 0.4059, 0.629], ["O", 0.1511, 0.9163, 0.5931], ["Al", 0.9413, 0.302, 0.6619], ["O", 0.827, 0.3007, 0.8712], ["O", 0.8951, 0.0381, 0.7302], ["O", 0.5149, 0.246, 0.5256], ["O", 0.0007, 0.3954, 0.7063], ["O", 0.9387, 0.1025, 0.8376], ["Al", 0.0083, 0.2547, 0.5835], ["O", 0.6858, 0.4002, 0.5705]]}, "structure_after_r2scan": {"lattice_angstrom": [[11.814, 0.0, 0.0], [0.0, 11.814, 0.0], [0.0, 0.0, 33.081]], "sites_fractional": [["Ga", 0.0213, 0.012, 0.4305], ["Ga", 0.206, 0.2268, 0.4517], ["Ga", 0.9994, 0.462, 0.4424], ["Ga", 0.284, 0.7866, 0.445], ["Ga", 0.4914, 0.9719, 0.4364], ["Ga", 0.7527, 0.3218, 0.4548], ["Ga", 0.5667, 0.5259, 0.4645], ["Ga", 0.7228, 0.7569, 0.44], ["As", 0.1266, 0.3606, 0.3984], ["Sb", 0.3719, 0.1352, 0.4063], ["As", 0.1479, 0.8809, 0.3972], ["Sb", 0.3867, 0.6137, 0.4122], ["As", 0.6238, 0.39, 0.4025], ["Sb", 0.863, 0.142, 0.4044], ["As", 0.622, 0.8737, 0.3924], ["Sb", 0.882, 0.628, 0.4071], ["Ga", 0.0026, 0.2427, 0.3557], ["Ga", 0.2527, 0.0126, 0.355], ["Ga", 0.0142, 0.7523, 0.3584], ["Ga", 0.247, 0.5028, 0.3599], ["Ga", 0.5118, 0.2549, 0.3588], ["Ga", 0.7493, 0.0099, 0.3561], ["Ga", 0.4994, 0.7355, 0.357], ["Ga", 0.7466, 0.5072, 0.3582], ["As", 0.125, 0.125, 0.3125], ["Sb", 0.375, 0.375, 0.3125], ["As", 0.125, 0.625, 0.3125], ["Sb", 0.375, 0.875, 0.3125], ["As", 0.625, 0.125, 0.3125], ["Sb", 0.875, 0.375, 0.3125], ["As", 0.625, 0.625, 0.3125], ["Sb", 0.875, 0.875, 0.3125], ["Ga", 0.0087, 0.0, 0.2678], ["Ga", 0.2413, 0.25, 0.2678], ["Ga", 0.0087, 0.5, 0.2678], ["Ga", 0.2413, 0.75, 0.2678], ["Ga", 0.5087, 0.0, 0.2678], ["Ga", 0.7413, 0.25, 0.2678], ["Ga", 0.5087, 0.5, 0.2678], ["Ga", 0.7413, 0.75, 0.2678], ["As", 0.125, 0.375, 0.2232], ["Sb", 0.375, 0.125, 0.2232], ["As", 0.125, 0.875, 0.2232], ["Sb", 0.375, 0.625, 0.2232], ["As", 0.625, 0.375, 0.2232], ["Sb", 0.875, 0.125, 0.2232], ["As", 0.625, 0.875, 0.2232], ["Sb", 0.875, 0.625, 0.2232], ["Ga", 0.0087, 0.25, 0.1786], ["Ga", 0.2413, 0.0, 0.1786], ["Ga", 0.0087, 0.75, 0.1786], ["Ga", 0.2413, 0.5, 0.1786], ["Ga", 0.5087, 0.25, 0.1786], ["Ga", 0.7413, 0.0, 0.1786], ["Ga", 0.5087, 0.75, 0.1786], ["Ga", 0.7413, 0.5, 0.1786], ["As", 0.125, 0.125, 0.1339], ["Sb", 0.375, 0.375, 0.1339], ["As", 0.125, 0.625, 0.1339], ["Sb", 0.375, 0.875, 0.1339], ["As", 0.625, 0.125, 0.1339], ["Sb", 0.875, 0.375, 0.1339], ["As", 0.625, 0.625, 0.1339], ["Sb", 0.875, 0.875, 0.1339], ["Ga", 0.0033, 0.012, 0.0897], ["Ga", 0.2334, 0.2569, 0.0882], ["Ga", 0.0008, 0.5053, 0.089], ["Ga", 0.2443, 0.7459, 0.0911], ["Ga", 0.5108, 0.004, 0.0902], ["Ga", 0.7457, 0.2411, 0.0861], ["Ga", 0.5112, 0.4971, 0.0876], ["Ga", 0.7371, 0.7453, 0.0888], ["As", 0.1052, 0.3821, 0.0421], ["Sb", 0.3535, 0.1066, 0.0496], ["As", 0.1262, 0.8826, 0.0537], ["Sb", 0.3749, 0.6244, 0.0427], ["As", 0.621, 0.3596, 0.042], ["Sb", 0.886, 0.1273, 0.0334], ["As", 0.629, 0.8773, 0.0454], ["Sb", 0.8579, 0.6137, 0.0406], ["Ga", 0.9994, 0.2706, 0.9789], ["Ga", 0.2478, 0.9573, 0.9978], ["Ga", 0.994, 0.7736, 0.0149], ["Ga", 0.1881, 0.5502, 0.0082], ["Ga", 0.4673, 0.2455, 0.0077], ["Ga", 0.7787, 0.9544, 0.997], ["Ga", 0.477, 0.7888, 0.0043], ["Ga", 0.7593, 0.4496, 0.9947], ["O", 0.3507, 0.6621, 0.6886], ["Al", 0.5069, 0.3103, 0.8541], ["Al", 0.5337, 0.3781, 0.5455], ["Al", 0.5831, 0.1251, 0.5136], ["O", 0.2895, 0.7725, 0.9038], ["O", 0.722, 0.7705, 0.7267], ["Nb", 0.2809, 0.6328, 0.7409], ["O", 0.3281, 0.6419, 0.6128], ["O", 0.5257, 0.7299, 0.6319], ["Nb", 0.2202, 0.2447, 0.6562], ["O", 0.3483, 0.8587, 0.5557], ["O", 0.9444, 0.7241, 0.5189], ["Al", 0.1768, 0.0579, 0.6016], ["Al", 0.7143, 0.5064, 0.534], ["O", 0.7544, 0.0224, 0.6303], ["O", 0.5483, 0.8251, 0.5467], ["O", 0.0114, 0.2032, 0.7606], ["Nb", 0.2742, 0.3922, 0.9441], ["O", 0.6137, 0.6791, 0.4729], ["O", 0.6396, 0.6363, 0.7893], ["O", 0.6153, 0.235, 0.721], ["O", 0.5092, 0.1822, 0.8815], ["O", 0.5208, 0.8633, 0.6988], ["Nb", 0.9637, 0.0672, 0.7798], ["O", 0.7827, 0.7549, 0.9224], ["Al", 0.0619, 0.7907, 0.6134], ["Nb", 0.1662, 0.7364, 0.9367], ["O", 0.5563, 0.727, 0.957], ["Al", 0.4559, 0.955, 0.6634], ["Al", 0.9497, 0.3943, 0.5209], ["O", 0.3764, 0.9767, 0.7659], ["O", 0.3532, 0.8709, 0.6387], ["O", 0.8577, 0.3542, 0.9637], ["O", 0.2615, 0.1745, 0.8055], ["O", 0.3972, 0.2663, 0.6672], ["O", 0.8357, 0.8904, 0.5656], ["Nb", 0.2374, 0.1305, 0.9186], ["O", 0.4643, 0.0627, 0.7], ["O", 0.7047, 0.2019, 0.489], ["O", 0.9378, 0.1735, 0.9277], ["Nb", 0.8322, 0.8859, 0.6215], ["O", 0.5361, 0.9596, 0.6179], ["O", 0.9395, 0.834, 0.7367], ["O", 0.5944, 0.6666, 0.8807], ["Nb", 0.0137, 0.751, 0.701], ["O", 0.8143, 0.2462, 0.6969], ["Nb", 0.5584, 0.533, 0.9149], ["O", 0.581, 0.4191, 0.879], ["Al", 0.8784, 0.4964, 0.6961], ["Al", 0.6233, 0.7696, 0.6797], ["O", 0.7468, 0.8338, 0.4918], ["Al", 0.8054, 0.9541, 0.8472], ["O", 0.7456, 0.4836, 0.7231], ["O", 0.5827, 0.6281, 0.6971], ["O", 0.2136, 0.7451, 0.4928], ["Al", 0.8174, 0.2605, 0.9234], ["O", 0.9396, 0.8898, 0.454], ["Al", 0.1712, 0.4039, 0.5224], ["O", 0.902, 0.9438, 0.8906], ["O", 0.7095, 0.4593, 0.4835], ["O", 0.1076, 0.6793, 0.9921], ["O", 0.6417, 0.3539, 0.651], ["O", 0.151, 0.8747, 0.9585], ["O", 0.6819, 0.9496, 0.9497], ["O", 0.2017, 0.0944, 0.9708], ["O", 0.1317, 0.3127, 0.9505], ["O", 0.1018, 0.1098, 0.4705], ["O", 0.7047, 0.0643, 0.8572], ["O", 0.4137, 0.4951, 0.9271], ["Nb", 0.6376, 0.8122, 0.9205], ["O", 0.1409, 0.7444, 0.6571], ["Nb", 0.3219, 0.4871, 0.5991], ["Al", 0.6988, 0.3446, 0.7005], ["Nb", 0.2991, 0.3205, 0.7888], ["O", 0.1247, 0.6686, 0.7331], ["O", 0.3895, 0.8861, 0.4704], ["Al", 0.4692, 0.8334, 0.5956], ["Al", 0.285, 0.7437, 0.6484], ["O", 0.3853, 0.3675, 0.8322], ["O", 0.0548, 0.2657, 0.6375], ["O", 0.539, 0.5087, 0.5224], ["O", 0.1831, 0.2779, 0.7077], ["Al", 0.4211, 0.1814, 0.5697], ["O", 0.2101, 0.5441, 0.9493], ["Al", 0.6317, 0.0696, 0.6027], ["Al", 0.5006, 0.3263, 0.6332], ["O", 0.356, 0.349, 0.9878], ["O", 0.4918, 0.1435, 0.9638], ["O", 0.5226, 0.9233, 0.899], ["Nb", 0.1945, 0.8175, 0.541], ["Al", 0.9125, 0.8261, 0.9248], ["Al", 0.6794, 0.6244, 0.7379], ["O", 0.0688, 0.1229, 0.5695], ["O", 0.4449, 0.7794, 0.8439], ["O", 0.4591, 0.4788, 0.6397], ["O", 0.9703, 0.8673, 0.6539], ["O", 0.0648, 0.4735, 0.4939], ["O", 0.6871, 0.0972, 0.5539], ["Al", 0.8822, 0.649, 0.5591], ["O", 0.1864, 0.0925, 0.6543], ["Al", 0.0737, 0.3246, 0.7413], ["Nb", 0.9017, 0.8711, 0.5069], ["O", 0.3362, 0.0188, 0.9071], ["Al", 0.3939, 0.8569, 0.8], ["O", 0.9017, 0.3601, 0.4691], ["O", 0.8676, 0.4999, 0.5474], ["Al", 0.754, 0.365, 0.6142], ["Nb", 0.7416, 0.2028, 0.8322], ["Al", 0.9745, 0.0806, 0.8883], ["Al", 0.3714, 0.8855, 0.8826], ["Al", 0.2554, 0.0291, 0.7972], ["O", 0.2885, 0.1591, 0.5931], ["Al", 0.4565, 0.9246, 0.5183], ["O", 0.1079, 0.0032, 0.7838], ["O", 0.9018, 0.0478, 0.5125], ["O", 0.3046, 0.9324, 0.8348], ["O", 0.0652, 0.363, 0.558], ["O", 0.9066, 0.865, 0.9772], ["O", 0.8584, 0.2573, 0.6139], ["O", 0.5381, 0.1885, 0.6087], ["Al", 0.476, 0.6128, 0.6596], ["Nb", 0.5712, 0.091, 0.9207], ["Al", 0.5212, 0.9595, 0.7412], ["O", 0.4289, 0.3536, 0.5841], ["O", 0.7324, 0.7907, 0.6448], ["Nb", 0.5962, 0.7483, 0.8266], ["O", 0.3089, 0.2769, 0.9056], ["Al", 0.7937, 0.9028, 0.7457], ["O", 0.2383, 0.2936, 0.4988], ["O", 0.6623, 0.5001, 0.9542], ["O", 0.4595, 0.0544, 0.5452], ["Al", 0.469, 0.2072, 0.7107], ["O", 0.6087, 0.27, 0.8178], ["O", 0.2716, 0.4897, 0.547], ["O", 0.151, 0.3809, 0.7807], ["O", 0.8457, 0.4368, 0.6495], ["O", 0.6684, 0.0053, 0.739], ["O", 0.5458, 0.8572, 0.7846], ["O", 0.0793, 0.9244, 0.5207], ["O", 0.1385, 0.7102, 0.5742], ["O", 0.896, 0.2582, 0.5396], ["O", 0.3984, 0.2708, 0.7498], ["O", 0.931, 0.7189, 0.6024], ["O", 0.7279, 0.6525, 0.5493], ["Al", 0.8028, 0.1522, 0.5254], ["O", 0.7052, 0.8373, 0.8531], ["O", 0.7959, 0.1827, 0.7794], ["O", 0.0272, 0.7395, 0.9105], ["Al", 0.649, 0.7479, 0.5199], ["O", 0.3263, 0.4988, 0.7581], ["O", 0.9143, 0.636, 0.6938], ["Al", 0.7491, 0.136, 0.7301], ["O", 0.1198, 0.089, 0.8849], ["O", 0.697, 0.1788, 0.9326], ["O", 0.3733, 0.8792, 0.9819], ["Al", 0.0487, 0.0729, 0.5191], ["O", 0.5639, 0.0009, 0.4847], ["O", 0.3327, 0.7416, 0.7739], ["O", 0.84, 0.9327, 0.7965], ["O", 0.2281, 0.4021, 0.6295], ["O", 0.1412, 0.9144, 0.5961], ["Al", 0.9234, 0.2991, 0.6627], ["O", 0.8071, 0.295, 0.8714], ["O", 0.8733, 0.0353, 0.73], ["O", 0.5014, 0.2477, 0.5254], ["O", 0.9816, 0.3934, 0.7072], ["O", 0.9204, 0.0985, 0.8377], ["Al", 0.9931, 0.2522, 0.5844], ["O", 0.6709, 0.399, 0.5709]]}, "definitions": "The barrier for holes is the channel's valence edge less the insulator's, and that for electrons is the insulator's conduction edge less the channel's. By our own rule, the glass's valence edge passes over one filled level for every 20 anions, which in oxides usually puts it 0.2 to 0.7 eV under the highest, and with nitrogen can put it further. Its conduction edge passes over up to as many empty levels that are spread over fewer than ten atoms.", "run_times": ["r²SCAN and HSE06 on the channel's crystal in our DFT code (8 atoms): 91 s on 16 vCPUs (AMD EPYC).", "melt, quench and vibrations of the glass with PET-MAD, 6 runs (112 atoms): 2,189 to 4,916 s each on 4 vCPUs (AMD EPYC).", "r²SCAN relaxation of the glass in our DFT code, 6 runs (112 atoms): 214 to 673 s each on 16 vCPUs (AMD EPYC, Intel Xeon).", "levels of the glass in our DFT code, once with HSE06 and twice with dielectric-dependent PBE0, 6 runs (112 atoms): 176 to 560 s each on 16 vCPUs (AMD EPYC, Intel Xeon).", "melt and quench of the insulator on the channel with PET-MAD, 10 runs (257 atoms): 615 to 1,809 s each on 16 vCPUs (AMD EPYC, Intel Xeon).", "r²SCAN relaxation of the stack in our DFT code, 10 runs (257 atoms): 225 to 417 s each on 16 vCPUs (AMD EPYC, Intel Xeon)."]}